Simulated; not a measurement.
{"formula": "LiBa2ReO6", "space_group": "Fm-3m", "property": "spin–orbit splittings at the band edges", "method": {"name": "r²SCAN with spin–orbit coupling", "program": "dft", "known_error": "In our tests on 11 semiconductors with no atom heavier than tellurium, r²SCAN's split-off energies were typically 5% under the measured ones (in Carrier and Wei, arXiv:cond-mat/0403409), while its gaps are usually too narrow, and its spin splittings have had only one test against measurement (Sakano et al., arXiv:1205.3005)."}, "notes": ["The bands, and so the gap, were made self-consistent with spin–orbit coupling, with no atom moved.", "The crystal has an inversion, which with time reversal keeps every level twofold, so no band's spins are split.", "The remaining notes are on the crystal's structure and ground state.", "The gap in r²SCAN is typically 20 to 30% too narrow, by our tests."], "caution": "Some of these results are doubtful; see the notes after them.", "values": {"r²SCAN_gap_without_the_coupling_eV": 2.31, "r²SCAN_gap_with_the_coupling_eV": 2.28, "valence_top_at": "Γ", "conduction_bottom_at": "X", "valence_spin_splitting_meV": 0, "valence_spin_splitting_coefficient_α_eV_Å": 0, "conduction_spin_splitting_meV": 0, "conduction_spin_splitting_coefficient_α_eV_Å": 0}, "structure": {"cell": {"a": 8.123}, "sites": [["Li", "4a", 0, 0, 0], ["Ba", "8c", 0.25, 0.25, 0.25], ["Re", "4b", 0.5, 0.5, 0.5], ["O", "24e", 0.2685, 0, 0]], "relaxed_in": "r²SCAN", "starting_structure": "a calculated one from the Materials Project"}, "ground_state": {"method": "r²SCAN", "program": "dft", "energy_above_hull_meV_per_atom": 0, "magnetic_order": "none"}, "notes_on_the_results": {"notes": ["Without the coupling, the valence edge at Γ is a threefold level. With it, the second pair of levels there lies under 1 meV lower than the first, and the third 18 meV lower. The closest fit to one threefold level has a split-off energy of 18 meV. That doesn't count as a value, since without the coupling another level lies 359 meV lower, and the coupling here may be strong enough to mingle the two.", "Without the coupling, the conduction edge isn't a threefold level that lies clear of the other bands, so it gets no split-off energy."]}, "run_times": {"this_property": ["r²SCAN+SOC single point with band energies (10 atoms, 4×4×4 k-mesh, with a search for the band edges over many further k-points): 6 s on 16 vCPUs (AMD EPYC)."]}}